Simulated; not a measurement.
{"formula": "Na4Zr2Ge3O12", "space_group": "R-3c", "property": "orbital make-up of the electronic states", "method": {"name": "r²SCAN, with Löwdin's projections of the states", "program": "our DFT code", "known_error": "In our tests on 61 crystals, our DFT code and VASP agreed within 0.05 eV on a centre and 1 point on a share nine times in ten, but another choice of orbitals often changes a share by 10 to 60% of itself, and typically moves a centre by 0.1 eV, or by 0.3 for an early metal's d and 0.7 for a metal's p."}, "notes": ["Our DFT code projects the states on free atoms' orbitals, made orthogonal by Löwdin's method, and our own script averages over energy, so counts and shares are approximate.", "A shell's centre is the mean energy of the middle 80% of its filled states, over all its element's atoms, and its marks are the means around their 10% and 90% points. Its count includes its share of the bonds, so a formally empty shell has one too.", "What a shell has below the lowest energy that is counted, as in the 2s bands of N, O and F, is left out, so its count can be short.", "Energies are from the valence-band top, and states are counted down to −12 eV, or −17 for Ge 4s. A shell may have gaps between its marks, so its centre is a mean and needn't be a level. Weight in a distant band can pull a mark far out, and the centre too.", "The shares of the highest filled and the lowest empty state are means over any states that are degenerate with them. Those within 0.3 eV can differ, since a flatter band nearby can outweigh that state.", "The remaining notes are on the crystal's structure and ground state.", "The gap in r²SCAN is typically 20 to 30% too narrow, by our tests."], "caution": "Some of these results are doubtful; see the notes after them.", "values": {"filled_shells": {"Zr 4d": {"electrons_per_atom": 1.8, "centre_eV": -2.95, "lower_mark_eV": -5.2, "upper_mark_eV": -1.3}, "Ge 4s": {"electrons_per_atom": 0.5, "centre_eV": -6.56, "lower_mark_eV": -6.8, "upper_mark_eV": -6.0}, "Ge 4p": {"electrons_per_atom": 1.0, "centre_eV": -3.6, "lower_mark_eV": -4.3, "upper_mark_eV": -1.9}, "O 2p": {"electrons_per_atom": 5.1, "centre_eV": -1.84, "lower_mark_eV": -4.6, "upper_mark_eV": -0.4}}, "shares_within_0.3_eV_of_the_valence_band_top_percent": {"O 2p": 98, "the rest": 1}, "shares_within_0.3_eV_of_the_conduction_band_bottom_percent": {"Ge 4s": 7, "O 2p": 7, "Zr 4d": 1, "Ge 4p": 1, "the rest": 85}, "shares_of_the_highest_filled_state_percent": {"O 2p": 99, "the rest": 1}, "shares_of_the_lowest_empty_state_percent": {"Ge 4s": 6, "O 2p": 4, "Zr 4d": 1, "the rest": 89}}, "structure": {"cell": {"a": 9.502, "c": 22.302}, "sites": [["Na", "6b", 0, 0, 0], ["Na", "18e", 0.3794, 0, 0.25], ["Zr", "12c", 0, 0, 0.1438], ["Ge", "18e", 0.7044, 0, 0.25], ["O", "36f", 0.0141, 0.1962, 0.6864], ["O", "36f", 0.0182, 0.1784, 0.4192]], "relaxed_in": "r²SCAN", "starting_structure": "a calculated one from the Materials Project"}, "ground_state": {"method": "r²SCAN", "program": "our DFT code", "energy_above_hull_meV_per_atom": 14, "magnetic_order": "none"}, "notes_on_the_results": {"notes": ["The rest of the states lies in shells that aren't named, such as most elements' outer s, or in no orbital, as between the atoms. At the conduction-band bottom it is so large that the named shells are a poor description. Most metals' empty p shells aren't projected on, so their neighbours' counts and shares take in part of that weight.", "The remaining notes are on the crystal's structure and ground state.", "The crystal's relaxation began in space group R-3 with 42 atoms in the primitive cell, and ended within 0.03 Å of the higher symmetry of space group R-3c."]}, "run_times": {"this_property": ["Our DFT code, r²SCAN single point with density of states (42 atoms, 4×4×4 k-mesh, 7×7×7 k-mesh for the density of states): 63 s on 16 vCPUs (AMD EPYC)."]}}